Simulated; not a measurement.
{"formula": "MgZrTi3S8", "space_group": "R-3m", "property": "magnetic ground state among collinear orders", "method": {"name": "r²SCAN", "program": "dft", "known_error": "On metals with no moment on V to Ni or in an f shell in our tests, it told rightly whether a magnet has a net moment or is an antiferromagnet in 4 of 7, gave moments to 7 of 18 that have no magnetic order, and made weak magnets' moments several times too large. Its competing phases and elements may have used any of our builds. Put on one zero, their energies agreed within 0.13 meV per atom in nine of ten, but about one magnetic run in fifty ended in another state."}, "notes": ["The moments are spins alone, and a site's is that within a sphere whose radius is about 0.4 of its atom's shortest bond.", "Without a U, r²SCAN can turn an insulating sulfide or selenide with moments into a metal, as r²SCAN did GaV₄S₈ in our tests, though most such metals had no gap in HSE06 either."], "caution": "Some of these results are doubtful; see the notes after them.", "structure": {"cell": {"a": 6.997, "c": 18.652}, "sites": [["Mg", "3a", 0, 0, 0], ["Zr", "3b", 0, 0, 0.5], ["Ti", "9d", 0.5, 0, 0.5], ["S", "6c", 0, 0, 0.24], ["S", "18h", 0.1621, 0.8379, 0.0878]], "relaxed_in": "r²SCAN", "starting_structure": "a calculated one, made by putting other elements into a structure from the Materials Project or the Crystallography Open Database and relaxing it with the learned potential PET-OMat"}, "values": {"magnetic_order": "antiferromagnetic", "kind_of_order_is_decided_in_this_method": true, "net_moment_μB_per_formula_unit": 0.0, "site_moments_μB": {"Zr": [0.03, -0.03], "Ti": [0.36, -0.36, 0.2, -0.2]}, "list_of_orders": [{"order": "the ground state's order (spins opposed in 1/3 of the Ti–Ti pairs at 3.50 Å and 1/3 at 6.53 Å)", "energy_meV_per_magnetic_atom": -5.4}, {"order": "spins opposed in none of the Ti–Ti pairs at 3.50 Å and all at 6.53 Å", "energy_meV_per_magnetic_atom": -1.7}, {"order": "parallel spins", "energy_meV_per_magnetic_atom": 0}, {"order": "spins opposed in 2/3 of the Ti–Ti pairs at 3.50 Å and 1/3 at 6.53 Å", "energy_meV_per_magnetic_atom": 1.6}, {"order": "spins opposed in all of the Ti–Ti pairs at 3.50 Å and none at 6.53 Å (0.2 μB on only 2/3 of the Ti)", "energy_meV_per_magnetic_atom": 3.1}]}, "ground_state": {"method": "r²SCAN", "program": "dft", "energy_above_hull_meV_per_atom": 23}, "notes_on_the_results": {"notes": ["By their coarse meshes of k-points, the list's energies can be several meV off.", "Spins are opposed in 1/3 of the Ti–Ti pairs at 3.50 Å. The spins form (101) layers 2.9 Å apart, two up and two down. DFT often gives a metal weak moments that the real one lacks, so this one's may not be real.", "This is the lowest state found from seven collinear starts. The list's distances and energies, per Ti, are from rougher runs with fewer k-points, on the structure relaxed from parallel spins. With the two compared states relaxed and with the full k-points, this state lies 5.1 meV per Ti below parallel spins. The list leaves out further states, from +5.0 up."]}}